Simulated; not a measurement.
{"formula": "Pd5ZnSe", "space_group": "P4/mmm", "property": "phonon-limited electrical resistivity", "method": {"name": "Harmonic phonons and their coupling to the electrons by linear response in r²SCAN, without spin–orbit coupling, and then the Boltzmann equation, whose result our own script scales to the converged plasma energy", "program": "dft", "known_error": "In our tests it gave 0.35 to 1.6 times the measured resistivities of 37 compounds, and typically 0.85 times."}, "notes": ["The mesh of phonons stands for a supercell 12 Å wide. The electrons' smearing of 0.4 eV, with which the phonons were calculated, can hide a weak charge-density wave. For the sums over the Fermi surface, the phonons and their coupling were interpolated onto a much denser mesh.", "The resistivity that is given without an axis is the inverse of the conductivity's mean over directions, the mean free path is a mean too, and the plasma energy a root mean square.", "In our tests on 20 superconductors, λ in r²SCAN was typically 1.5 times the value inferred from experiment."], "caution": "Some of these results are doubtful; see the notes after them.", "structure": {"cell": {"a": 3.955, "c": 6.997}, "sites": [["Pd", "1a", 0, 0, 0], ["Pd", "4i", 0, 0.5, 0.2708], ["Zn", "1c", 0.5, 0.5, 0], ["Se", "1b", 0, 0, 0.5]], "relaxed_in": "r²SCAN", "starting_structure": "a calculated one from the Materials Project"}, "values": {"resistivity_300K_microohm_cm": 29, "resistivity_by_axis_300K_microohm_cm": {"a": 35, "c": 22}, "resistivity_rise_300K_percent_per_K": 0.35, "resistivity_77K_microohm_cm": 5.8, "resistivity_of_8nm_wire_along_best_of_three_axes_300K_microohm_cm": 47, "current_weighted_mean_free_path_300K_nm": 12, "drude_lifetime_300K_fs": 19, "electronic_thermal_conductivity_by_wiedemann_franz_300K_W_per_m_K": 25, "plasma_energy_eV": 3.0, "plasma_energy_by_axis_eV": {"a": 2.6, "c": 3.6}, "root_mean_square_fermi_speed_1e6_m_per_s": 0.48, "states_of_both_spins_at_fermi_level_per_eV_per_atom": 0.23, "electron_phonon_coupling_lambda": 0.2, "transport_electron_phonon_coupling": 0.22, "phonon_energy_below_which_half_of_the_transport_coupling_lies_meV": 9.3, "phonon_energy_below_which_half_of_the_resistivity_at_77K_lies_meV": 8.3}, "ground_state": {"method": "r²SCAN", "program": "dft", "energy_above_hull_meV_per_atom": 0, "magnetic_order": "none"}, "notes_on_the_results": {"notes": ["The density of states is averaged over much less than 0.1 eV, and a mean over that range differs from it.", "In μΩ cm, the resistivity is 1207 times the transport coupling, λ_tr, over the square of the plasma energy in eV, times 0.98 for how fully 300 K excites the phonons, and times 0.98 for the rest: the current favours the states that scatter least, and the bands change within kT of the Fermi level. The rise with temperature and the value at 77 K are by Ziman's formula, which at 77 K lay 10 to 80% above the full Boltzmann equation in our tests.", "The wire is a square one along c, the best of three directions at right angles, whose walls scatter every electron diffusely. Wires in other directions may differ: in our two tests on cubic metals, they gave up to 7% more in NiAl, and about twice as much in ReO₃.", "The mean free path isn't scaled to the converged plasma energy, and its convergence with the mesh for the Fermi surface wasn't checked. With an eighth of the points on the mesh for the Fermi surface, the resistivity comes out 1% higher, and changes by up to 2% along single directions, and the wire's differs by under 1%. The density of states on the mesh for the Fermi surface is 3% below the converged one, so λ is probably about as much too low. The figure that is given for the states at the Fermi level is the converged one, and not the mesh's. The phonons' own mesh wasn't refined. At q = (0.5, 0, 0), q = (0.5, 0, 0.5), q = (0.5, 0.5, 0) and q = (0.5, 0.5, 0.5) in the reciprocal axes of the cell that is given, where a distortion would double the primitive cell, the phonons are merely interpolated, so an instability there could be missed."]}, "run_times": {"this_property": ["r²SCAN single point, 2 runs (7 atoms): 9 s (96 k-points) and 15 s (810 k-points) on 4 vCPUs (Intel Xeon).", "r²SCAN relaxation (7 atoms, 384 k-points, 3 steps): 18 s on 4 vCPUs (Intel Xeon).", "r²SCAN DFPT electron–phonon coupling with its ground state, Boltzmann resistivity and Eliashberg equations (7 atoms, 486 k-points, 18-point q-mesh, 9,216-point fine k- and q-mesh): 4.7 min on 60 vCPUs (Intel Xeon).", "Together these used 4.8 vCPU-hours."]}}